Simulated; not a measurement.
{"material": "amorphous Ga₀.₉Hf₀.₁O₁.₅₅ on InP", "family": "amorphous insulators on silicon, germanium and other cubic channels", "design": {"channel": "InP", "host": "Ga", "guest": "Hf", "share": 0.1, "nitrogen": 0}, "what": "one periodic stack of amorphous Ga₀.₉Hf₀.₁O₁.₅₅ and InP(001), with two interfaces", "formula": "Ga58Hf6In48O111P40", "method": "A stack is periodic, with two abrupt interfaces on InP(001), and has no native oxide, interlayer, hydrogen or fixed charge. Both of the channel's faces end in In. The insulator has just enough extra anions to take the electrons of the faces' cut bonds. The insulator was melted and quenched between the faces by the learned potential PET-MAD, with every mass set to 25 u, under restraints that keep the channel whole, its back bonds free of anions, the anions apart and the film unpolarised. Then r²SCAN relaxed it for up to about eight steps at one k-point, with the channel's inner planes held, and lined up the two sides by the potentials at their atoms. The insulator's edges are medians over 6 cells of the glass alone, which PET-MAD quenched and r²SCAN relaxed. They are from PBE0 with 1/ε∞ of exact exchange, in one snapshot of PET-MAD's zero-point and 300 K vibrations. The channel's edges are HSE06's at r²SCAN's lattice, with the valence edge raised as spin–orbit coupling raises r²SCAN's. The code is our DFT code, but for the channel's lattice and spin–orbit shift and the glass's ε∞, which are VASP's.", "check_against_measurements": {"summary": "This method failed its check, against internal photoemission from one group on 12 channels and photoemission from seven groups on silicon. Between channels, a change in the insulator's conduction edge over the channel's valence edge was 0.68 eV off (root mean square), where 0.5 was allowed and predicting no change gives 0.70. A change of insulator was 0.69 eV off for electrons, against 0.64, and 0.87 for holes, against 0.92. Without silica, both were about twice as far off as predicting no change. Against internal photoemission, the conduction edges of insulators other than silica lay 0.5 eV too low on silicon, on average, and 0.5 eV too high on germanium. Barriers for holes were 0.7 eV too high on average, and Al₂O₃'s and HfO₂'s on silicon 0.9 to 2.3 eV too high. Nine of the alloy channels weren't compared, SiGe among them. The channel's gap, which the barrier for electrons subtracts, is unchecked, as are the density, the permittivity and the bonds.", "properties": {}}, "caveats": ["The potential feels no long-range field, and it sets where the ions near the interface end up, and so the interface's dipole. Melting eight pairs again in r²SCAN moved their mean barriers by up to 0.7 eV, and the standard errors leave that out.", "A stack has a gap if r²SCAN gives it over 0.3 eV at its one k-point. The others are averaged in, and the mean is unsound if they are the majority.", "By our own rule, a cell is partly crystallised if its cations' strongest Bragg peak is over half a perfect crystal's. Glassy ones have 0.15 to 0.4 of it, and some lie between.", "The hybrid's gaps of these glasses can miss those of real films by about 2 eV either way. Silica's is 9.9 eV against a measured 8.9 (Afanas'ev and Stesmans, 2000)."], "this_stack": {"electron_barrier_ev": 1.045, "hole_barrier_ev": 2.497, "r2scan_gap_at_one_k_point_ev": 1.419}, "mean_of_all_stacks": {"electron_barrier_ev": 0.848, "hole_barrier_ev": 2.694, "percent_with_a_gap": 100.0}, "partly_crystallised": false, "strongest_bragg_peak_of_the_cations": 0.2, "mean_atom_of_the_channel_faces": {"bonds_to_insulator_anions": 2.438, "bonds_to_insulator_cations": 0.25, "bonds_along_the_face": 0.0, "share_with_under_four_bonds": 0.062}, "largest_force_left_ev_angstrom": 0.519, "quench_ps": 15.0, "structure_from_learned_potential": {"lattice_angstrom": [[11.81, 0.0, 0.0], [0.0, 11.81, 0.0], [0.0, 0.0, 33.047]], "sites_fractional": [["In", 0.0328, 0.0155, 0.4541], ["In", 0.2588, 0.2523, 0.4463], ["In", 0.0218, 0.5085, 0.4458], ["In", 0.2694, 0.7339, 0.4521], ["In", 0.4738, 0.9674, 0.435], ["In", 0.7874, 0.2724, 0.4552], ["In", 0.5069, 0.5036, 0.4551], ["In", 0.7506, 0.7291, 0.4522], ["P", 0.1335, 0.3734, 0.4004], ["P", 0.3762, 0.1241, 0.3987], ["P", 0.1376, 0.872, 0.4074], ["P", 0.3879, 0.6213, 0.401], ["P", 0.6359, 0.376, 0.4079], ["P", 0.8881, 0.128, 0.4081], ["P", 0.6433, 0.8729, 0.4042], ["P", 0.8821, 0.6277, 0.4035], ["In", 0.0007, 0.251, 0.3588], ["In", 0.2453, 0.9958, 0.3568], ["In", 0.0056, 0.758, 0.3593], ["In", 0.256, 0.504, 0.3576], ["In", 0.5111, 0.2579, 0.3589], ["In", 0.7603, 0.0095, 0.36], ["In", 0.5057, 0.7514, 0.3578], ["In", 0.7504, 0.5001, 0.3593], ["P", 0.125, 0.125, 0.3127], ["P", 0.375, 0.375, 0.3127], ["P", 0.125, 0.625, 0.3127], ["P", 0.375, 0.875, 0.3127], ["P", 0.625, 0.125, 0.3127], ["P", 0.875, 0.375, 0.3127], ["P", 0.625, 0.625, 0.3127], ["P", 0.875, 0.875, 0.3127], ["In", 0.0, 0.0, 0.268], ["In", 0.25, 0.25, 0.268], ["In", 0.0, 0.5, 0.268], ["In", 0.25, 0.75, 0.268], ["In", 0.5, 0.0, 0.268], ["In", 0.75, 0.25, 0.268], ["In", 0.5, 0.5, 0.268], ["In", 0.75, 0.75, 0.268], ["P", 0.125, 0.375, 0.2234], ["P", 0.375, 0.125, 0.2234], ["P", 0.125, 0.875, 0.2234], ["P", 0.375, 0.625, 0.2234], ["P", 0.625, 0.375, 0.2234], ["P", 0.875, 0.125, 0.2234], ["P", 0.625, 0.875, 0.2234], ["P", 0.875, 0.625, 0.2234], ["In", 0.0, 0.25, 0.1787], ["In", 0.25, 0.0, 0.1787], ["In", 0.0, 0.75, 0.1787], ["In", 0.25, 0.5, 0.1787], ["In", 0.5, 0.25, 0.1787], ["In", 0.75, 0.0, 0.1787], ["In", 0.5, 0.75, 0.1787], ["In", 0.75, 0.5, 0.1787], ["P", 0.125, 0.125, 0.134], ["P", 0.375, 0.375, 0.134], ["P", 0.125, 0.625, 0.134], ["P", 0.375, 0.875, 0.134], ["P", 0.625, 0.125, 0.134], ["P", 0.875, 0.375, 0.134], ["P", 0.625, 0.625, 0.134], ["P", 0.875, 0.875, 0.134], ["In", 0.0115, 0.9904, 0.0905], ["In", 0.2561, 0.2468, 0.0908], ["In", 0.0026, 0.4949, 0.0883], ["In", 0.252, 0.7491, 0.0895], ["In", 0.5089, 0.9946, 0.0887], ["In", 0.7546, 0.2471, 0.0896], ["In", 0.5002, 0.4996, 0.0879], ["In", 0.7544, 0.7429, 0.0895], ["P", 0.139, 0.3738, 0.0441], ["P", 0.3874, 0.1317, 0.0477], ["P", 0.1395, 0.8774, 0.0418], ["P", 0.3753, 0.6284, 0.0426], ["P", 0.6292, 0.3698, 0.0432], ["P", 0.9032, 0.1317, 0.0487], ["P", 0.645, 0.8754, 0.0463], ["P", 0.8774, 0.6195, 0.0428], ["In", 0.0575, 0.212, 0.0027], ["In", 0.284, 0.0017, 0.0003], ["In", 0.003, 0.7547, 0.0012], ["In", 0.2377, 0.5139, 0.9973], ["In", 0.5302, 0.2281, 0.9971], ["In", 0.7922, 0.0092, 0.0032], ["In", 0.4961, 0.7745, 0.0053], ["In", 0.7565, 0.4883, 0.9979], ["O", 0.3202, 0.9926, 0.5444], ["O", 0.7774, 0.7519, 0.915], ["O", 0.0018, 0.7553, 0.5596], ["O", 0.0795, 0.9157, 0.7267], ["Ga", 0.7877, 0.6816, 0.7282], ["O", 0.0018, 0.3598, 0.5607], ["O", 0.3948, 0.425, 0.7077], ["O", 0.647, 0.3624, 0.8641], ["Ga", 0.2083, 0.5596, 0.6063], ["Ga", 0.2643, 0.8462, 0.5496], ["Ga", 0.5627, 0.2488, 0.6132], ["O", 0.8895, 0.2891, 0.7958], ["Ga", 0.4094, 0.3706, 0.7638], ["O", 0.3523, 0.4103, 0.5491], ["Ga", 0.62, 0.7738, 0.912], ["O", 0.6192, 0.0979, 0.5987], ["O", 0.5299, 0.7735, 0.8683], ["Ga", 0.6801, 0.3639, 0.5414], ["O", 0.4196, 0.9601, 0.6215], ["Ga", 0.3261, 0.3172, 0.5918], ["Ga", 0.2138, 0.7961, 0.7163], ["O", 0.5213, 0.7648, 0.642], ["Ga", 0.9609, 0.0132, 0.611], ["Ga", 0.1252, 0.1883, 0.8386], ["O", 0.5906, 0.6511, 0.5568], ["Ga", 0.2787, 0.1516, 0.7616], ["Ga", 0.2979, 0.4121, 0.9088], ["O", 0.8493, 0.5445, 0.7131], ["O", 0.4819, 0.5485, 0.8845], ["Hf", 0.0119, 0.5454, 0.6848], ["O", 0.8511, 0.4957, 0.7968], ["Ga", 0.3228, 0.5494, 0.6883], ["Ga", 0.5101, 0.4261, 0.8506], ["O", 0.4271, 0.918, 0.9756], ["Hf", 0.4825, 0.0229, 0.5727], ["Ga", 0.0568, 0.3542, 0.6098], ["Ga", 0.1668, 0.3967, 0.7358], ["Ga", 0.2476, 0.1207, 0.525], ["O", 0.324, 0.619, 0.6376], ["Ga", 0.3596, 0.9974, 0.6748], ["O", 0.8785, 0.8618, 0.9789], ["O", 0.6884, 0.3565, 0.7359], ["Ga", 0.4047, 0.6856, 0.8708], ["O", 0.9853, 0.87, 0.6442], ["Ga", 0.5896, 0.8543, 0.6819], ["Ga", 0.7476, 0.4109, 0.9073], ["O", 0.289, 0.8544, 0.6723], ["O", 0.3746, 0.4691, 0.9548], ["Ga", 0.6165, 0.2275, 0.7219], ["O", 0.455, 0.0375, 0.794], ["O", 0.3424, 0.2458, 0.7999], ["O", 0.7807, 0.492, 0.5411], ["O", 0.4676, 0.1504, 0.9457], ["O", 0.4166, 0.8501, 0.4757], ["O", 0.6382, 0.454, 0.9495], ["O", 0.4257, 0.3101, 0.6356], ["O", 0.333, 0.6454, 0.8216], ["Ga", 0.0658, 0.9683, 0.7784], ["O", 0.3279, 0.6681, 0.7231], ["Ga", 0.1834, 0.1237, 0.619], ["Ga", 0.4076, 0.9378, 0.7566], ["Ga", 0.0649, 0.7666, 0.6107], ["O", 0.4022, 0.3336, 0.8783], ["Ga", 0.5119, 0.5375, 0.9393], ["Ga", 0.7465, 0.6388, 0.5494], ["O", 0.5604, 0.3955, 0.5054], ["O", 0.2281, 0.5069, 0.8725], ["O", 0.6543, 0.3553, 0.5947], ["Ga", 0.3649, 0.7105, 0.7741], ["O", 0.1717, 0.1088, 0.9678], ["O", 0.7495, 0.7218, 0.6002], ["Ga", 0.9369, 0.2374, 0.6684], ["O", 0.6714, 0.7894, 0.723], ["O", 0.7526, 0.2527, 0.5143], ["Ga", 0.9909, 0.7106, 0.8002], ["Ga", 0.0917, 0.6649, 0.5215], ["O", 0.1502, 0.0956, 0.7935], ["O", 0.5517, 0.6851, 0.9538], ["O", 0.1022, 0.0168, 0.5931], ["O", 0.6342, 0.0834, 0.9954], ["Ga", 0.8391, 0.1588, 0.7705], ["O", 0.7103, 0.9223, 0.6534], ["O", 0.1216, 0.6404, 0.9733], ["O", 0.8937, 0.9248, 0.8743], ["O", 0.6028, 0.6561, 0.4738], ["O", 0.0698, 0.2163, 0.6397], ["O", 0.9353, 0.9501, 0.4974], ["O", 0.4608, 0.2354, 0.73], ["O", 0.1573, 0.4387, 0.9398], ["Ga", 0.6637, 0.2083, 0.8735], ["Ga", 0.3624, 0.2731, 0.6858], ["O", 0.2992, 0.1339, 0.656], ["Ga", 0.8247, 0.8242, 0.6322], ["Ga", 0.8965, 0.8568, 0.5363], ["O", 0.86, 0.7362, 0.6787], ["O", 0.0292, 0.1365, 0.881], ["Ga", 0.4358, 0.3093, 0.5165], ["O", 0.6872, 0.919, 0.8084], ["Ga", 0.602, 0.0634, 0.8063], ["Hf", 0.1461, 0.6243, 0.9126], ["O", 0.8593, 0.0528, 0.9423], ["O", 0.1946, 0.5792, 0.552], ["O", 0.1756, 0.4913, 0.6905], ["Ga", 0.6358, 0.7995, 0.7786], ["Hf", 0.9683, 0.4164, 0.8324], ["O", 0.8591, 0.4668, 0.9482], ["Ga", 0.3884, 0.1942, 0.8507], ["O", 0.959, 0.3955, 0.6539], ["O", 0.4909, 0.9518, 0.7052], ["Hf", 0.8434, 0.3964, 0.7459], ["O", 0.3943, 0.766, 0.5668], ["O", 0.2488, 0.1578, 0.8741], ["O", 0.3908, 0.6177, 0.4973], ["O", 0.3041, 0.0327, 0.729], ["O", 0.3648, 0.1846, 0.4942], ["Ga", 0.5429, 0.017, 0.9549], ["O", 0.0178, 0.4312, 0.736], ["O", 0.1501, 0.1297, 0.4816], ["O", 0.9227, 0.3789, 0.4723], ["O", 0.9148, 0.0271, 0.7875], ["O", 0.7616, 0.5507, 0.8767], ["Ga", 0.7599, 0.5955, 0.8233], ["O", 0.2657, 0.4547, 0.7736], ["O", 0.8523, 0.9275, 0.5852], ["O", 0.7467, 0.2435, 0.9186], ["O", 0.8684, 0.1125, 0.6407], ["O", 0.4852, 0.8053, 0.7768], ["O", 0.6915, 0.6551, 0.78], ["O", 0.0611, 0.849, 0.817], ["Ga", 0.045, 0.875, 0.8732], ["Ga", 0.8214, 0.9764, 0.8297], ["Ga", 0.1541, 0.0825, 0.9127], ["O", 0.7905, 0.7546, 0.5144], ["O", 0.6844, 0.1281, 0.7608], ["O", 0.4997, 0.448, 0.7977], ["O", 0.6336, 0.1877, 0.6681], ["Ga", 0.7138, 0.0761, 0.6415], ["O", 0.021, 0.7405, 0.9019], ["Ga", 0.8229, 0.9043, 0.9264], ["O", 0.0678, 0.6139, 0.628], ["Ga", 0.8975, 0.1842, 0.9135], ["O", 0.1556, 0.9343, 0.9028], ["O", 0.9089, 0.3392, 0.8819], ["Ga", 0.5974, 0.7708, 0.5935], ["O", 0.0896, 0.699, 0.7052], ["O", 0.8853, 0.2296, 0.7199], ["O", 0.1108, 0.3359, 0.8255], ["O", 0.5345, 0.14, 0.8548], ["O", 0.0715, 0.5784, 0.8105], ["O", 0.6501, 0.9216, 0.9309], ["Ga", 0.9787, 0.8127, 0.7051], ["O", 0.5733, 0.8864, 0.5541], ["O", 0.7453, 0.113, 0.8386], ["Hf", 0.4961, 0.7366, 0.5149], ["O", 0.3478, 0.4002, 0.4716], ["O", 0.9999, 0.5322, 0.8877], ["Ga", 0.2831, 0.508, 0.5097], ["O", 0.2273, 0.2038, 0.5731], ["O", 0.9095, 0.7576, 0.7554], ["O", 0.1734, 0.5842, 0.4735], ["O", 0.2314, 0.2605, 0.723], ["Ga", 0.2204, 0.5309, 0.8181], ["Ga", 0.9952, 0.4095, 0.927], ["Ga", 0.8835, 0.6555, 0.8903], ["O", 0.1837, 0.7921, 0.5067], ["O", 0.8715, 0.7049, 0.8363], ["Ga", 0.3577, 0.7784, 0.6263], ["O", 0.46, 0.2067, 0.5659], ["O", 0.2102, 0.8023, 0.5999], ["O", 0.2737, 0.8397, 0.7663], ["O", 0.9864, 0.2665, 0.9506], ["Ga", 0.9218, 0.4368, 0.5244], ["O", 0.2884, 0.7038, 0.9061], ["O", 0.2054, 0.4049, 0.6156], ["O", 0.9718, 0.5785, 0.5048]]}, "structure_after_r2scan": {"lattice_angstrom": [[11.81, 0.0, 0.0], [0.0, 11.81, 0.0], [0.0, 0.0, 33.047]], "sites_fractional": [["In", 0.0103, 0.0079, 0.4527], ["In", 0.2386, 0.2521, 0.4447], ["In", 0.0033, 0.5138, 0.4431], ["In", 0.251, 0.7365, 0.451], ["In", 0.4625, 0.9702, 0.4346], ["In", 0.7733, 0.2749, 0.4532], ["In", 0.4881, 0.5037, 0.4539], ["In", 0.7351, 0.7342, 0.4532], ["P", 0.12, 0.3762, 0.3995], ["P", 0.3678, 0.1283, 0.3986], ["P", 0.1275, 0.8743, 0.4062], ["P", 0.3762, 0.6242, 0.4008], ["P", 0.6252, 0.3788, 0.4073], ["P", 0.876, 0.128, 0.4073], ["P", 0.6321, 0.875, 0.4043], ["P", 0.8674, 0.6349, 0.4024], ["In", 0.9952, 0.2466, 0.3583], ["In", 0.2432, 0.9944, 0.3567], ["In", 0.0017, 0.7555, 0.3588], ["In", 0.2517, 0.5004, 0.3576], ["In", 0.5075, 0.2556, 0.3587], ["In", 0.7548, 0.0055, 0.3595], ["In", 0.5016, 0.7486, 0.3581], ["In", 0.7468, 0.4982, 0.3591], ["P", 0.125, 0.125, 0.3127], ["P", 0.375, 0.375, 0.3127], ["P", 0.125, 0.625, 0.3127], ["P", 0.375, 0.875, 0.3127], ["P", 0.625, 0.125, 0.3127], ["P", 0.875, 0.375, 0.3127], ["P", 0.625, 0.625, 0.3127], ["P", 0.875, 0.875, 0.3127], ["In", 0.0, 0.0, 0.268], ["In", 0.25, 0.25, 0.268], ["In", 0.0, 0.5, 0.268], ["In", 0.25, 0.75, 0.268], ["In", 0.5, 0.0, 0.268], ["In", 0.75, 0.25, 0.268], ["In", 0.5, 0.5, 0.268], ["In", 0.75, 0.75, 0.268], ["P", 0.125, 0.375, 0.2234], ["P", 0.375, 0.125, 0.2234], ["P", 0.125, 0.875, 0.2234], ["P", 0.375, 0.625, 0.2234], ["P", 0.625, 0.375, 0.2234], ["P", 0.875, 0.125, 0.2234], ["P", 0.625, 0.875, 0.2234], ["P", 0.875, 0.625, 0.2234], ["In", 0.0, 0.25, 0.1787], ["In", 0.25, 0.0, 0.1787], ["In", 0.0, 0.75, 0.1787], ["In", 0.25, 0.5, 0.1787], ["In", 0.5, 0.25, 0.1787], ["In", 0.75, 0.0, 0.1787], ["In", 0.5, 0.75, 0.1787], ["In", 0.75, 0.5, 0.1787], ["P", 0.125, 0.125, 0.134], ["P", 0.375, 0.375, 0.134], ["P", 0.125, 0.625, 0.134], ["P", 0.375, 0.875, 0.134], ["P", 0.625, 0.125, 0.134], ["P", 0.875, 0.375, 0.134], ["P", 0.625, 0.625, 0.134], ["P", 0.875, 0.875, 0.134], ["In", 0.0081, 0.9932, 0.0905], ["In", 0.2558, 0.2481, 0.0888], ["In", 0.9976, 0.498, 0.0883], ["In", 0.2496, 0.7508, 0.0892], ["In", 0.5023, 0.002, 0.0863], ["In", 0.7538, 0.2476, 0.0898], ["In", 0.4962, 0.5021, 0.0877], ["In", 0.7499, 0.7461, 0.0893], ["P", 0.1282, 0.3724, 0.0433], ["P", 0.3875, 0.1426, 0.0409], ["P", 0.1319, 0.8775, 0.0409], ["P", 0.3661, 0.6266, 0.0409], ["P", 0.6256, 0.3681, 0.0434], ["P", 0.8943, 0.1283, 0.0475], ["P", 0.6333, 0.8721, 0.0444], ["P", 0.8701, 0.6209, 0.0421], ["In", 0.0414, 0.2158, 0.0006], ["In", 0.2671, 0.0078, 0.0001], ["In", 0.9915, 0.7573, 0.0001], ["In", 0.2182, 0.5158, 0.9965], ["In", 0.5503, 0.239, 0.9873], ["In", 0.7791, 0.0038, 0.0033], ["In", 0.4798, 0.7766, 0.0026], ["In", 0.7388, 0.4951, 0.9979], ["O", 0.2915, 0.9934, 0.5435], ["O", 0.7487, 0.7394, 0.9161], ["O", 0.9727, 0.7598, 0.5573], ["O", 0.0309, 0.9209, 0.7254], ["Ga", 0.745, 0.6833, 0.7275], ["O", 0.978, 0.3723, 0.5573], ["O", 0.3507, 0.4235, 0.7063], ["O", 0.6017, 0.3494, 0.871], ["Ga", 0.1696, 0.5596, 0.6043], ["Ga", 0.2367, 0.8463, 0.5491], ["Ga", 0.5281, 0.2504, 0.6117], ["O", 0.8472, 0.2891, 0.7937], ["Ga", 0.3648, 0.3636, 0.7626], ["O", 0.322, 0.4122, 0.5478], ["Ga", 0.5934, 0.7634, 0.9083], ["O", 0.5906, 0.1017, 0.5962], ["O", 0.5085, 0.7552, 0.863], ["Ga", 0.6567, 0.3636, 0.5403], ["O", 0.3916, 0.971, 0.6216], ["Ga", 0.2913, 0.3184, 0.59], ["Ga", 0.1739, 0.7981, 0.7138], ["O", 0.4818, 0.7663, 0.6424], ["Ga", 0.9237, 0.0127, 0.6103], ["Ga", 0.0783, 0.1847, 0.8374], ["O", 0.5554, 0.6471, 0.5567], ["Ga", 0.2181, 0.1511, 0.7572], ["Ga", 0.2598, 0.4099, 0.9069], ["O", 0.806, 0.5466, 0.7109], ["O", 0.4459, 0.5372, 0.8827], ["Hf", 0.9696, 0.5486, 0.6826], ["O", 0.8094, 0.495, 0.7951], ["Ga", 0.2807, 0.5489, 0.6873], ["Ga", 0.4707, 0.4082, 0.851], ["O", 0.4108, 0.9245, 0.9732], ["Hf", 0.4524, 0.0243, 0.572], ["Ga", 0.02, 0.3573, 0.6077], ["Ga", 0.1229, 0.3979, 0.7335], ["Ga", 0.219, 0.1205, 0.5235], ["O", 0.2852, 0.6169, 0.6364], ["Ga", 0.3227, 0.0005, 0.6733], ["O", 0.863, 0.8566, 0.9766], ["O", 0.6471, 0.3586, 0.7324], ["Ga", 0.3759, 0.6757, 0.8671], ["O", 0.9463, 0.8702, 0.6421], ["Ga", 0.5508, 0.8573, 0.682], ["Ga", 0.7124, 0.4061, 0.908], ["O", 0.2514, 0.8572, 0.6702], ["O", 0.3417, 0.4669, 0.9519], ["Ga", 0.575, 0.228, 0.7212], ["O", 0.4153, 0.0354, 0.7942], ["O", 0.2894, 0.2408, 0.7951], ["O", 0.7524, 0.4952, 0.5398], ["O", 0.5023, 0.1549, 0.9317], ["O", 0.3971, 0.8529, 0.4737], ["O", 0.605, 0.4505, 0.9521], ["O", 0.3902, 0.3102, 0.6339], ["O", 0.2992, 0.6398, 0.8183], ["Ga", 0.0143, 0.9665, 0.7777], ["O", 0.2846, 0.6693, 0.7211], ["Ga", 0.1453, 0.1257, 0.6167], ["Ga", 0.3663, 0.942, 0.7557], ["Ga", 0.0297, 0.7688, 0.6091], ["O", 0.3522, 0.3228, 0.8757], ["Ga", 0.4803, 0.533, 0.9376], ["Ga", 0.7115, 0.6386, 0.5511], ["O", 0.5376, 0.3912, 0.504], ["O", 0.1922, 0.5043, 0.8698], ["O", 0.6234, 0.354, 0.593], ["Ga", 0.3225, 0.7135, 0.7719], ["O", 0.1529, 0.1108, 0.9647], ["O", 0.7094, 0.7227, 0.6007], ["Ga", 0.8992, 0.2401, 0.6665], ["O", 0.6316, 0.7938, 0.7235], ["O", 0.7441, 0.2632, 0.5133], ["Ga", 0.9497, 0.7078, 0.7995], ["Ga", 0.0645, 0.67, 0.5193], ["O", 0.0954, 0.097, 0.7902], ["O", 0.5173, 0.6827, 0.9497], ["O", 0.064, 0.0178, 0.5913], ["O", 0.6183, 0.0773, 0.9951], ["Ga", 0.7999, 0.1596, 0.768], ["O", 0.6711, 0.924, 0.6524], ["O", 0.1063, 0.6417, 0.9712], ["O", 0.8555, 0.9167, 0.8733], ["O", 0.5807, 0.6591, 0.4724], ["O", 0.0295, 0.2179, 0.6362], ["O", 0.898, 0.9194, 0.4868], ["O", 0.4194, 0.2344, 0.7274], ["O", 0.1228, 0.4371, 0.9377], ["Ga", 0.6056, 0.1953, 0.8858], ["Ga", 0.3223, 0.2737, 0.6835], ["O", 0.2585, 0.1361, 0.6545], ["Ga", 0.7852, 0.8273, 0.6308], ["Ga", 0.8638, 0.8566, 0.5342], ["O", 0.8175, 0.7405, 0.6779], ["O", 0.9889, 0.1322, 0.881], ["Ga", 0.4083, 0.3128, 0.5158], ["O", 0.6456, 0.9232, 0.8077], ["Ga", 0.5615, 0.069, 0.8078], ["Hf", 0.1164, 0.6217, 0.9103], ["O", 0.8261, 0.0473, 0.9413], ["O", 0.1653, 0.5828, 0.5502], ["O", 0.1325, 0.4942, 0.6886], ["Ga", 0.5932, 0.8011, 0.7798], ["Hf", 0.9249, 0.414, 0.8318], ["O", 0.8295, 0.4719, 0.9459], ["Ga", 0.3402, 0.1863, 0.8445], ["O", 0.9198, 0.3978, 0.651], ["O", 0.4516, 0.9556, 0.7046], ["Hf", 0.8008, 0.3985, 0.7441], ["O", 0.3654, 0.7676, 0.5676], ["O", 0.2056, 0.1428, 0.8689], ["O", 0.3636, 0.6252, 0.4968], ["O", 0.2617, 0.0333, 0.7269], ["O", 0.3351, 0.1883, 0.4938], ["Ga", 0.5329, 0.012, 0.9538], ["O", 0.9739, 0.4326, 0.7328], ["O", 0.1245, 0.1242, 0.4794], ["O", 0.9037, 0.3856, 0.4689], ["O", 0.8667, 0.0279, 0.7885], ["O", 0.7265, 0.5409, 0.8749], ["Ga", 0.719, 0.5944, 0.8226], ["O", 0.2232, 0.452, 0.7714], ["O", 0.8174, 0.9296, 0.5822], ["O", 0.7146, 0.2466, 0.9254], ["O", 0.8314, 0.1117, 0.6402], ["O", 0.4432, 0.8067, 0.7738], ["O", 0.6499, 0.6564, 0.7797], ["O", 0.0203, 0.8471, 0.8156], ["Ga", 0.0069, 0.8699, 0.8719], ["Ga", 0.7751, 0.981, 0.8327], ["Ga", 0.117, 0.0774, 0.9112], ["O", 0.7544, 0.7541, 0.5162], ["O", 0.6438, 0.1333, 0.7619], ["O", 0.4613, 0.427, 0.7978], ["O", 0.5949, 0.1874, 0.6674], ["Ga", 0.6764, 0.0776, 0.6409], ["O", 0.9892, 0.7328, 0.8991], ["Ga", 0.7948, 0.895, 0.9263], ["O", 0.0288, 0.6149, 0.6256], ["Ga", 0.8599, 0.1824, 0.9147], ["O", 0.113, 0.9286, 0.9036], ["O", 0.8697, 0.3341, 0.8815], ["Ga", 0.5545, 0.7681, 0.5932], ["O", 0.0489, 0.7035, 0.702], ["O", 0.8454, 0.2306, 0.7177], ["O", 0.0657, 0.3324, 0.8243], ["O", 0.4891, 0.1537, 0.8493], ["O", 0.0326, 0.5767, 0.8079], ["O", 0.6258, 0.9108, 0.927], ["Ga", 0.9359, 0.8137, 0.7044], ["O", 0.5413, 0.8857, 0.5533], ["O", 0.6954, 0.1071, 0.8482], ["Hf", 0.4741, 0.739, 0.5129], ["O", 0.3275, 0.4048, 0.4702], ["O", 0.967, 0.5264, 0.8853], ["Ga", 0.2583, 0.5127, 0.5083], ["O", 0.1935, 0.2044, 0.5711], ["O", 0.87, 0.7542, 0.7544], ["O", 0.1511, 0.5881, 0.4714], ["O", 0.1835, 0.2616, 0.7185], ["Ga", 0.1812, 0.5298, 0.816], ["Ga", 0.9627, 0.406, 0.9254], ["Ga", 0.8502, 0.6445, 0.8897], ["O", 0.1586, 0.796, 0.5051], ["O", 0.8329, 0.6991, 0.8362], ["Ga", 0.3199, 0.7735, 0.6261], ["O", 0.4281, 0.2082, 0.5645], ["O", 0.1762, 0.8022, 0.5985], ["O", 0.2307, 0.8414, 0.764], ["O", 0.9563, 0.2646, 0.9501], ["Ga", 0.8929, 0.4438, 0.521], ["O", 0.2578, 0.7018, 0.9011], ["O", 0.17, 0.4052, 0.6139], ["O", 0.9448, 0.5855, 0.5014]]}, "definitions": "The barrier for holes is the channel's valence edge less the insulator's, and that for electrons is the insulator's conduction edge less the channel's. By our own rule, the glass's valence edge passes over one filled level for every 20 anions, which in oxides usually puts it 0.2 to 0.7 eV under the highest, and with nitrogen can put it further. Its conduction edge passes over up to as many empty levels that are spread over fewer than ten atoms.", "run_times": ["r²SCAN and HSE06 on the channel's crystal in our DFT code (8 atoms): 28 s on 16 vCPUs (AMD EPYC).", "melt, quench and vibrations of the glass with PET-MAD, 6 runs (120 atoms): 2,593 to 2,874 s each on 4 vCPUs (AMD EPYC).", "r²SCAN relaxation of the glass in our DFT code, 6 runs (120 atoms): 208 to 909 s each on 16 vCPUs (AMD EPYC, Intel Xeon).", "levels of the glass in our DFT code, once with HSE06 and twice with dielectric-dependent PBE0, 6 runs (120 atoms): 415 to 1,217 s each on 16 vCPUs (AMD EPYC, Intel Xeon).", "melt and quench of the insulator on the channel with PET-MAD, 10 runs (263 atoms): 613 to 1,457 s each on 16 vCPUs (AMD EPYC, Intel Xeon).", "r²SCAN relaxation of the stack in our DFT code, 10 runs (263 atoms): 248 to 883 s each on 16 vCPUs (AMD EPYC, Intel Xeon)."]}